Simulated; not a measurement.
{"formula": "Rb2Sn2Ge2O7", "space_group": "P-3m1", "property": "spin–orbit splittings at the band edges", "method": {"name": "r²SCAN with spin–orbit coupling", "program": "dft", "known_error": "In our tests on 11 semiconductors with no atom heavier than tellurium, r²SCAN's split-off energies were typically 5% under the measured ones (in Carrier and Wei, arXiv:cond-mat/0403409), while its gaps are usually too narrow, and its spin splittings have had only one test against measurement (Sakano et al., arXiv:1205.3005)."}, "notes": ["The bands, and so the gap, were made self-consistent with spin–orbit coupling, with no atom moved.", "The crystal has an inversion, which with time reversal keeps every level twofold, so no band's spins are split.", "Coordinates of k are in the reciprocal axes of the conventional cell.", "The remaining notes are on the crystal's structure and ground state.", "The gap in r²SCAN is typically 20 to 30% too narrow, by our tests."], "structure": {"cell": {"a": 5.756, "c": 8.152}, "sites": [["Rb", "2d", "1/3", "2/3", 0.4066], ["Sn", "2d", "1/3", "2/3", 0.8718], ["Ge", "2c", 0, 0, 0.2151], ["O", "1a", 0, 0, 0], ["O", "6i", 0.1663, 0.8337, 0.7166]], "relaxed_in": "r²SCAN", "starting_structure": "a calculated one, made by putting other elements into a structure from the Materials Project or the Crystallography Open Database and relaxing it with the learned potential PET-OMat"}, "values": {"r²SCAN_gap_without_the_coupling_eV": 3.01, "r²SCAN_gap_with_the_coupling_eV": 3.0, "valence_top_at": "near k = (0.08, 0, 0)", "conduction_bottom_at": "K", "valence_spin_splitting_meV": 0, "valence_spin_splitting_coefficient_α_eV_Å": 0, "conduction_spin_splitting_meV": 0, "conduction_spin_splitting_coefficient_α_eV_Å": 0}, "ground_state": {"method": "r²SCAN", "program": "dft", "energy_above_hull_meV_per_atom": 0, "magnetic_order": "none"}, "notes_on_the_results": {"notes": ["Without the coupling, neither edge is a threefold level that lies clear of the other bands, so no split-off energy is given."]}, "run_times": {"this_property": ["r²SCAN+SOC single point with band energies (13 atoms, 48 k-points, with a search for the band edges over many further k-points): 9 s on 16 vCPUs (AMD EPYC)."]}}